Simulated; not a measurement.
{"formula": "VCoPdPt", "space_group": "I-4m2", "property": "orbital make-up of the electronic states", "method": {"name": "r²SCAN, with Löwdin's projections of the states", "program": "our DFT code", "known_error": "In our tests on 61 crystals, our DFT code and VASP agreed within 0.05 eV on a centre and 1 point on a share nine times in ten, but another choice of orbitals often changes a share by 10 to 60% of itself, and typically moves a centre by 0.1 eV, or by 0.3 for an early metal's d and 0.7 for a metal's p."}, "notes": ["Our DFT code projects the states on free atoms' orbitals, made orthogonal by Löwdin's method, and our own script averages over energy, so counts and shares are approximate.", "A shell's centre is the mean energy of the middle 80% of its filled states, over all its element's atoms, and its marks are the means around their 10% and 90% points. Its count includes its share of the bonds, so a formally empty shell has one too.", "Energies are from the Fermi level, and states are counted down to −12 eV, or −17 for V 3d. A shell may have gaps between its marks, so its centre is a mean and needn't be a level. Weight in a distant band can pull a mark far out, and the centre too.", "Densities of states are of both spins, and are converged to about 5%, except beside narrow peaks and in dips. Those at the Fermi level are averaged over about 0.1 eV, so beside a steep edge they take in its tail.", "The rest of the states lies in shells that aren't named, such as most elements' outer s, or in no orbital, as between the atoms. Most metals' empty p shells aren't projected on, so their neighbours' counts and shares take in part of that weight.", "These states are calculated without spin–orbit coupling, which would split Pt 5d.", "The remaining notes are on the crystal's structure and ground state.", "r²SCAN puts the magnetic metals Cr, Fe and Co too low in energy beside many of their compounds, so one that has been made can seem unstable, most of all where that element is among its competing phases.", "r²SCAN can give a metal moments that are too large, or that the real one lacks, and can choose the wrong order."], "values": {"filled_shells": {"V 3d": {"electrons_per_atom": 3.8, "centre_eV": -2.15, "lower_mark_eV": -5.2, "upper_mark_eV": -0.4}, "Co 3d": {"electrons_per_atom": 7.7, "centre_eV": -2.49, "lower_mark_eV": -4.7, "upper_mark_eV": -0.7}, "Pd 4d": {"electrons_per_atom": 9.2, "centre_eV": -3.72, "lower_mark_eV": -5.7, "upper_mark_eV": -1.4}, "Pt 5d": {"electrons_per_atom": 9.0, "centre_eV": -3.87, "lower_mark_eV": -5.7, "upper_mark_eV": -1.4}}, "states_at_the_fermi_level_per_eV_per_atom": 0.51, "mean_states_per_eV_per_atom_in_ranges_from_the_fermi_level": {"−1.5 to 0 eV": 1.06, "−0.3 to 0 eV": 0.67, "0 to 0.3 eV": 0.53, "0 to 1.5 eV": 1.02}, "shares_at_the_fermi_level_percent": {"V 3d": 44, "Co 3d": 22, "Pd 4d": 12, "Pt 5d": 9, "the rest": 14}, "states_at_the_fermi_level_per_eV_per_atom_of_its_element": {"V 3d": 0.9, "Co 3d": 0.45, "Pd 4d": 0.24, "Pt 5d": 0.18}}, "structure": {"cell": {"a": 3.802, "c": 7.595}, "sites": [["V", "2a", 0, 0, 0], ["Co", "2c", 0, 0.5, 0.25], ["Pd", "2b", 0, 0, 0.5], ["Pt", "2d", 0, 0.5, 0.75]], "relaxed_in": "r²SCAN", "starting_structure": "a calculated one from the Alexandria database"}, "ground_state": {"method": "r²SCAN", "program": "our DFT code", "energy_above_hull_meV_per_atom": 83, "magnetic_order": "ferrimagnetic"}, "notes_on_the_results": {"notes": ["Within 1.5 eV of the Fermi level the density of states, per eV and atom and averaged over about 0.1 eV, is highest (1.61) at +0.95 eV. Within 1.5 eV of the Fermi level it is lowest (0.49) at +0.05 eV."]}, "run_times": {"this_property": ["Our DFT code, r²SCAN single point with density of states (4 atoms, 11×11×11 k-mesh, 19×19×19 k-mesh for the density of states, spin-polarised): 29 s on 16 vCPUs (AMD EPYC)."]}}